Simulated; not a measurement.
{"formula": "BaTiCuAs2", "space_group": "I-4m2", "property": "optical response and colour of a metal", "method": {"name": "r²SCAN", "program": "dft", "known_error": "In our tests on 21 metals, its reflectance near 633 nm missed the measured one by 4 percentage points in the median, but by 19 to 28 in copper, TiN and AuAl₂, and in an earlier test by 38 in VN."}, "notes": ["The spectrum is that of independent particles, without local fields or spin–orbit coupling. The free electrons' damping isn't calculated, but taken as 0.1 eV. The transitions between bands are smeared by 0.1 eV, and their lifetimes, which would smooth peaks and dips, are left out.", "A reflectance is a flat surface's at normal incidence, and the colour is that of its mirror reflection in daylight. They and ε are means over polarisations. The film is free-standing and has that mean ε, and the sunlight is AM1.5G. The sphere is far smaller than the wavelength, and a value for a range is a mean over photon energy.", "r²SCAN puts the filled d bands of Cu too high, so any transitions from them begin too low, in a true metal by some tenths of an eV. These are the figures of the magnetic order that is given, and can change much with that order. The plasma energy and colour can be far off if the moments are false.", "The lowest plasmon is taken as the first energy at which ε₁ rises through zero with an ε₂ under 2, or under 5 if that zero is sharp. The strongest peak of energy loss can lie far higher. Over 8 eV ε₁ often grazes zero, so the plasmon can be many eV wide, and another zero could have counted. Its energy hasn't been tested against measurement.", "The remaining notes are on the crystal's structure and ground state.", "r²SCAN can give a metal moments that are too large, or that the real one lacks, and can choose the wrong order."], "caution": "The crystal's structure or ground state is in some doubt; see the notes after the results.", "values": {"unscreened_plasma_energy_of_free_electrons_eV": 2.15, "least_unscreened_plasma_energy_over_polarisations_eV": 1.49, "polarisation_of_plasmon_and_onset": "across c", "lowest_plasmon_eV": 11.94, "interband_onset_eV": null, "reflectance_percent": {"450 nm": 38, "550 nm": 36, "633 nm": 32, "650 nm": 32}, "permittivity_at_633_nm": {"ε1": 10, "ε2": 6.6}, "interband_ε2": {"0.5 eV": 6.8, "0.75 eV": 5.7, "1 eV": 5.9, "1.25 eV": 4.6, "1.5 eV": 6.7, "2 eV": 6.6, "3 eV": 11, "5 eV": 9.8}, "colour_CIELAB": {"L*": 66, "a*": -1, "b*": -4, "C*": 4}, "sunlight_absorbed_by_an_opaque_piece_percent": 66, "daylight_through_a_10_nm_film_percent": 41, "width_of_hyperbolic_range_eV": 0.0, "absorption_of_a_small_sphere_in_water_um2_per_um3": {"400 to 700 nm": 10, "700 to 1350 nm": 4.7}, "mean_interband_ε2_from_800_to_2500_nm": 5.7}, "structure": {"cell": {"a": 4.083, "c": 13.544}, "sites": [["Ba", "2a", 0, 0, 0], ["Ti", "2c", 0, 0.5, 0.25], ["Cu", "2d", 0, 0.5, 0.75], ["As", "4e", 0, 0, 0.3575]], "relaxed_in": "r²SCAN", "starting_structure": "a calculated one from the Alexandria database"}, "ground_state": {"method": "r²SCAN", "program": "dft", "energy_above_hull_meV_per_atom": 0, "magnetic_order": "ferromagnetic", "kind_of_order_is_decided_in_this_method": false}, "notes_on_the_results": {"notes": ["The free electrons' plasma energy is 2.15 eV (2.4 across c and 1.5 along c). The plasmon is given for light polarised across c, where the crystal conducts best. That polarisation's ε₁ first rises through zero at 0.63 eV, but with an ε₂ of 7.1 that is too damped to count as a plasmon. The lowest zero that is sharp, or has little loss, is the plasmon at 11.94 eV.", "Up to 8 eV, the mean ε₂ of the transitions between bands has local peaks of 12 at 3.2 eV and 9.9 at 4.9 eV. For light polarised across c, the ε₂ of the transitions between bands is already over 1 at 0.3 eV, the lowest energy that is looked at, so no onset is given. A clear window, in which it stays under 1 just above the plasmon, is looked for only where the plasmon lies under 5 eV.", "At 633 nm, depending on the polarisation, it reflects 30% across c and 36% along c, a contrast of 6 points.", "Between 0.5 and 5 eV, a small sphere of it in water absorbs with its most prominent peak at 0.60 eV, where its cross-section for each volume is 8.1 μm² per μm³ and ε is −1.7 + 7.2i for the polarisation that absorbs most. By 5 eV that cross-section has risen further, to 44. The sphere's plasmon needs ε₁ near −3.5 and a small ε₂.", "From 5.45 eV to 5.95 eV, ε₁ is negative for one polarisation and positive for another, and that is the widest of several such stretches. But to count as hyperbolic it has to be larger in size than ε₂ in both, and no such range is 0.05 eV wide. Within that stretch it comes nearest at 5.68 eV, where ε is 0.97 + 7.2i across c and −2.2 + 8.1i along c.", "The remaining notes are on the crystal's structure and ground state.", "The magnetic order is undecided, since the lowest states are too close to rank with confidence."]}, "run_times": {"this_property": ["r²SCAN single point with independent-particle optics (5 atoms, 784 k-points, 392-point k-mesh for the optics, 80 bands, k·p interpolation between the k-points, spin-polarised): 74 s on 4 vCPUs (AMD EPYC)."]}}